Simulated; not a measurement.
{"formula": "NaTlMoCl6", "space_group": "P-31c", "property": "altermagnetism and spin splitting", "method": {"name": "r²SCAN+U+rVV10 (U = 2.7 eV on Mo)", "program": "dft", "known_error": "Its classing of a given order agreed with a second analysis for all 137 antiferromagnets in our tests, so it is as sure as the calculated order and structure."}, "notes": ["The values leave out spin–orbit coupling.", "The remaining notes are on the crystal's structure and ground state.", "r²SCAN+U+rVV10 can choose the wrong magnetic order, or give one to a crystal that really has none."], "caution": "The crystal's structure or ground state is in some doubt; see the notes after the results.", "values": {"is_altermagnet": false, "largest_spin_moment_within_a_sphere_μB": 1.45}, "structure": {"cell": {"a": 6.83, "c": 12.947}, "sites": [["Na", "2c", "1/3", "2/3", 0.25], ["Tl", "2b", 0, 0, 0], ["Mo", "2d", "2/3", "1/3", 0.25], ["Cl", "12i", 0.0403, 0.3877, 0.6423]], "relaxed_in": "r²SCAN+U+rVV10 (U = 2.7 eV on Mo)", "starting_structure": "a calculated one from the Alexandria database"}, "ground_state": {"method": "r²SCAN+U+rVV10", "program": "dft", "energy_above_hull_meV_per_atom": 73, "magnetic_order": "antiferromagnetic"}, "notes_on_the_results": {"notes": ["In the calculated order, spins are parallel out to 6.83 Å, and opposed in all of the Mo–Mo pairs at 7.58 Å and in all at 10.20 Å. The real crystal's pattern can be another.", "It isn't an altermagnet, since an inversion takes one spin's atoms to the other's, which makes the two spins' bands the same at every k-point. None of the orders that were searched is one.", "The remaining notes are on the crystal's structure and ground state.", "The gap in r²SCAN+U+rVV10 may be too narrow, but a U on Mo or W can also open a gap in a crystal that is really a metal."]}}